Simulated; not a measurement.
{"formula": "Cs3NaCa2F9", "space_group": "P-3m1", "property": "electric field gradients and quadrupole couplings", "method": {"name": "r²SCAN", "program": "dft", "known_error": "In our tests on 74 crystals, none a known magnet or with a U, 83 quadrupole couplings lay typically 10% from the measured ones, but small ones can be far off, and in four salts with nearly degenerate d orbitals Fe's Mössbauer splittings were mostly 1.6 to 3 times too large."}, "notes": ["The gradients are for atoms at rest. Vzz is the tensor's principal value of largest size. A coupling is the size of eQVzz/h, for the isotope's tabulated quadrupole moment Q (Stone, IAEA, INDC(NDS)-0833, 2021). A site's number counts its element's sites in the structure's order.", "The gradients are those of the magnetic state, whose order, uneven filling of the orbitals or slight distortion can give a site a gradient or an asymmetry that the structure's symmetry forbids. Where it makes a site's atoms differ, the largest is given. An NQR line leaves out the hyperfine field of that order, which would split it.", "The remaining notes are on the crystal's structure and ground state.", "r²SCAN can give a metal moments that are too large, or that the real one lacks, and can choose the wrong order."], "caution": "Some of these results are doubtful; see the notes after them.", "values": {"sites": {"Cs1": {"Vzz_1e21_V_per_m2": -1.09, "asymmetry": 0.0, "isotope": "133Cs", "quadrupole_coupling_size_MHz": 0.091, "highest_NQR_line_MHz": 0.019}, "Cs2": {"Vzz_1e21_V_per_m2": -0.21, "asymmetry": 0.0, "isotope": "133Cs", "quadrupole_coupling_size_MHz": 0.018, "highest_NQR_line_MHz": 0.004}, "Na": {"Vzz_1e21_V_per_m2": -0.08, "asymmetry": 0.0, "Vzz_axis": "along c", "isotope": "23Na", "quadrupole_coupling_size_MHz": 0.195, "highest_NQR_line_MHz": 0.097}, "Ca": {"Vzz_1e21_V_per_m2": -0.22, "asymmetry": 0.0, "isotope": "43Ca", "quadrupole_coupling_size_MHz": 0.219, "highest_NQR_line_MHz": 0.047}, "F1": {"Vzz_1e21_V_per_m2": 0.98, "asymmetry": 0.06}, "F2": {"Vzz_1e21_V_per_m2": -3.19, "asymmetry": 0.06}}}, "structure": {"cell": {"a": 6.365, "c": 7.907}, "sites": [["Cs", "1a", 0, 0, 0], ["Cs", "2d", "1/3", "2/3", 0.344], ["Na", "1b", 0, 0, 0.5], ["Ca", "2d", "1/3", "2/3", 0.8389], ["F", "3e", 0.5, 0, 0], ["F", "6i", 0.1694, 0.8306, 0.6699]], "relaxed_in": "r²SCAN", "starting_structure": "a calculated one from the Alexandria database"}, "ground_state": {"method": "r²SCAN", "program": "dft", "energy_above_hull_meV_per_atom": 50, "magnetic_order": "ferromagnetic", "kind_of_order_is_decided_in_this_method": false}, "notes_on_the_results": {"notes": ["At Cs1, Cs2, Ca, F1 and F2, a coarser mesh of k-points may change the gradient by up to a quarter, or by 0.04 × 10²¹ V/m² where it is small.", "The remaining notes are on the crystal's structure and ground state.", "The magnetic order is undecided, since the lowest states are too close to rank with confidence.", "The ground state's Fermi level lies less than 0.1 eV below a gap of about 8.0 eV, with 1 hole between them for every 15 atoms. The crystal's carriers and moments are those of holes in its anions' p bands. A functional without exact exchange spreads such holes too far, and so can a hybrid on the same symmetric structure. A real crystal would probably trap them, on single anions or in bonds between two, and not be a magnetic metal."]}, "run_times": {"this_property": ["r²SCAN single point with electric field gradients, 2 runs (15 atoms, spin-polarised): 45 s (448 k-points) and 87 s (800 k-points) on 16 vCPUs (Intel Xeon)."]}}